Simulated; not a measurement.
{"formula": "Li2BaHfS4", "space_group": "I-42m", "property": "band gap", "method": {"name": "HSE06, without phonons or spin–orbit coupling, but for the values that name the coupling", "program": "dft", "known_error": "In our tests on 150 semiconductors to which it gave 1 to 4 eV, HSE06 missed the measured gap by 0.3 eV on average, and was up to about 1 eV too narrow in ionic ones."}, "notes": ["HSE06's band edges were sought on its k-mesh, at points where the ground state's bands lie at or near their edges, and where its own levels pointed to a narrower gap. So a place that symmetry doesn't fix is usually taken from those bands, and is only rough.", "The change that spin–orbit coupling makes to the gap is from HSE06 made self-consistent with it.", "Coordinates of k are in the reciprocal axes of the conventional cell."], "structure": {"cell": {"a": 6.793, "c": 8.337}, "sites": [["Li", "4d", 0, 0.5, 0.25], ["Ba", "2a", 0, 0, 0], ["Hf", "2b", 0, 0, 0.5], ["S", "8i", 0.2018, 0.2018, 0.3324]], "relaxed_in": "r²SCAN", "starting_structure": "a calculated one from the Alexandria database"}, "values": {"band_gap_eV": 3.87, "gap_type": "indirect", "valence_top_at": "zone-boundary point k = (0, 0, 1)", "conduction_bottom_at": "near k = (0.67, 0, 0)", "least_direct_gap_eV": 4.08, "least_direct_gap_at": "near k = (0.79, 0, 0)", "band_gap_with_spin_orbit_eV": 3.84, "least_direct_gap_with_spin_orbit_eV": 4.02}, "ground_state": {"method": "r²SCAN", "program": "dft", "energy_above_hull_meV_per_atom": 71, "band_gap_eV": 3.31, "band_gap_with_spin_orbit_eV": 3.26, "magnetic_order": "none"}, "run_times": {"this_property": ["HSE06 single point with band energies, 2 runs (8 atoms, 3×3×3 k-mesh): 11 s (bands at 2 k-points) and 14 s (bands at 6 k-points) on 16 vCPUs (Intel Xeon).", "HSE06+SOC single point with band energies (8 atoms, 3×3×3 k-mesh, bands at 2 k-points): 95 s on 16 vCPUs (Intel Xeon).", "Together these used 32 vCPU-minutes."]}}